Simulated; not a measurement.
{"formula": "ZrTa2Nb6", "space_group": "C2/m", "property": "plasma frequency and Fermi velocity", "method": {"name": "r²SCAN", "program": "The DFT code and BoltzTraP2 26.3.1", "known_error": "In our tests on 28 metals, its plasma frequencies missed the measured ones by 13% in the median and were mostly too high, most of all in the magnets Fe and FeSn, at 1.7 and 2.6 times the measured."}, "notes": ["BoltzTraP2 interpolated the bands from 7774 irreducible k-points. The sums over the Fermi surface are at 300 K, without spin–orbit coupling. The plasma frequency is Drude's, unscreened. All electrons are taken to have one mean free path λ, which isn't calculated. Correlations that make electrons heavier are left out."], "caution": "Some of these results are doubtful; see the notes after them.", "values": {"plasma_frequency_eV": 5.17, "rms_fermi_velocity_1e5_m_per_s": 3.73, "resistivity_times_mean_free_path_1e-16_ohm_m2": 7.64, "lowest_plasma_frequency_eV": 5.1, "highest_plasma_frequency_eV": 5.31, "resistivity_times_mean_free_path_along_best_axis_1e-16_ohm_m2": 7.36, "resistivity_times_mean_free_path_along_worst_axis_1e-16_ohm_m2": 8.02}, "structure": {"cell": {"a": 13.648, "b": 4.726, "c": 5.556, "beta": 111.63}, "sites": [["Zr", "2a", 0, 0, 0], ["Ta", "4i", 0.1143, 0, 0.5741], ["Nb", "4i", 0.2304, 0, 0.1269], ["Nb", "4i", 0.3354, 0, 0.6683], ["Nb", "4i", 0.4449, 0, 0.2303]], "relaxed_in": "r²SCAN", "starting_structure": "a calculated one from the Alexandria database"}, "ground_state": {"method": "r²SCAN", "program": "dft", "energy_above_hull_meV_per_atom": 40, "magnetic_order": "none"}, "notes_on_the_results": {"notes": ["The plasma frequency is 5.31 eV normal to the ab plane, 5.11 along a and 5.10 along b, with a root mean square of 5.17. On their own k-mesh, these sums have 1.36 states per eV and atom at the Fermi level.", "The resistivity times λ is 7.36 × 10⁻¹⁶ Ω m² at 6° from c, 7.58 along b and 8.02 at 6° from the normal to the bc plane, with a harmonic mean of 7.64.", "These figures aren't quite converged: between the two densest k-meshes that were used, the lowest, the middle and the highest plasma frequency differ by 0.25, 0.19 and 0.18 eV, and their root mean square by 4%."]}, "run_times": {"this_property": ["r²SCAN single point with band energies, 15 runs (9 atoms, 288 k-points): from 14 s (bands at 320 k-points) to 42 s (bands at 1,296 k-points) on 16 vCPUs, summing to 6.2 min.", "BoltzTraP2, band interpolation and Boltzmann transport, 4 runs (9 atoms, 10 bands): from 5 s (139 irreducible k-points) to 48 s (2,684 irreducible k-points) on 4 vCPUs (AMD EPYC), summing to 73 s.", "BoltzTraP2, band interpolation and Boltzmann transport (9 atoms, 10 bands, 7,774 irreducible k-points): 4.6 min on 32 vCPUs (AMD EPYC).", "Together these used 4.2 vCPU-hours."]}}